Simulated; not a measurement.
{"formula": "NaVSi2O6", "space_group": "C2/c", "property": "the elastic constants, and the bulk, shear and Young's moduli, in a hybrid", "method": {"name": "small strains in a hybrid, starting from the crystal as relaxed in B3LYP", "program": "dft", "run_in": "B3LYP", "in_general": "The crystal is strained slightly along each independent direction, in the hybrid that relaxed it and its own magnetic order. Each cell's atoms are relaxed on a coarse k-mesh, and r²SCAN's change of stress on a fine one corrects for that, except in a magnetic or correlated insulator, or where a strain nearly closes r²SCAN's gap. The moduli are Hill's means at 0 K. The DFT code relaxes the crystal and each strained cell's atoms, and gives the stresses. Our own scripts combine them and fit the constants."}, "caution": "Some of these results are doubtful; see the notes after them.", "structure": {"cell": {"a": 9.744, "b": 8.79, "c": 5.359, "beta": 107.31}, "sites": [["Na", "4e", 0, 0.2038, 0.25], ["V", "4e", 0, 0.5952, 0.25], ["Si", "8f", 0.2078, 0.0897, 0.7558], ["O", "8f", 0.117, 0.4207, 0.1477], ["O", "8f", 0.1361, 0.2548, 0.6961], ["O", "8f", 0.1491, 0.004, 0.9769]], "relaxed_in": "B3LYP", "starting_structure": "a measured one from the Crystallography Open Database"}, "values": {"bulk_modulus_in_GPa": null, "shear_modulus_in_GPa": null, "Young's_modulus_in_GPa": null}, "notes_on_the_results": {"notes": ["There are no reliable elastic constants in B3LYP. A strained cell lies 0.2 meV per atom lower than it would if its stress were linear in the strain, so the stresses give no reliable elastic constants. That can happen where a strain lets an open shell's orbitals or spins settle into another state, or where the crystal is near an instability.", "A linear fit to the stresses all the same gives, in GPa, C₁₁ = 212, C₁₂ = 77.5, C₁₃ = 53.4, C₂₂ = 167, C₂₃ = 77.2, C₃₃ = 284, C₄₄ = 77.0, C₅₅ = 46.1, C₆₆ = 82.9, C₁₅ = 21.7, C₂₅ = 30.4, C₃₅ = 1.8, C₄₆ = 0.7 (atoms relaxed under strains of about 1%, x along a and y in the plane of a and b). Hill's mean of those gives a bulk modulus of 113 GPa and a shear modulus of 66.5 GPa. These numbers may be far off, and don't count as results."]}, "run_times": {"this_calculation": ["B3LYP relaxation in a fixed cell for the elastic constants, 9 runs (20 atoms, 30 k-points, spin-polarised): from 1.7 min (6 steps) to 3.8 min (8 steps) on 16 vCPUs, summing to 21 min."]}}